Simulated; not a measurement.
{"formula": "Cs2LiAu3F12", "space_group": "R-3", "property": "band gap", "method": {"name": "HSE06, without phonons or spin–orbit coupling, but for the values that name the coupling", "program": "dft", "known_error": "In our one test on a compound with trivalent Cu, Ag or Au, the mixed-valent AgO, HSE06's gap was a few tenths of an eV narrower than the measured one, though it often overstates other metals' gaps between d levels."}, "notes": ["If this gap lies between the filled and the empty d levels of Au, excitations within that shell can absorb light far below it.", "The change that spin–orbit coupling makes to the gap is from HSE06 made self-consistent with it.", "Coordinates of k are in the reciprocal axes of the conventional cell."], "structure": {"cell": {"a": 7.984, "c": 16.705}, "sites": [["Cs", "6c", 0, 0, 0.3696], ["Li", "3a", 0, 0, 0], ["Au", "9d", 0.5, 0, 0.5], ["F", "18f", 0.0139, 0.218, 0.9289], ["F", "18f", 0.0583, 0.6006, 0.897]], "relaxed_in": "r²SCAN", "starting_structure": "a guess, made by putting other elements into another crystal's structure, and relaxing or resizing it with learned potentials"}, "values": {"band_gap_eV": 4.6, "gap_type": "indirect", "valence_top_at": "Γ", "conduction_bottom_at": "zone-boundary point k = (0, 0.5, 1)", "least_direct_gap_eV": 4.65, "least_direct_gap_at": "Γ", "band_gap_with_spin_orbit_eV": 4.52, "least_direct_gap_with_spin_orbit_eV": 4.56}, "ground_state": {"method": "r²SCAN", "program": "dft", "energy_above_hull_meV_per_atom": 0, "band_gap_eV": 2.95, "band_gap_with_spin_orbit_eV": 2.83, "magnetic_order": "none"}, "notes_on_the_results": {"notes": ["In hindsight, the test on AgO probably shows no error of HSE06's."]}, "run_times": {"this_property": ["HSE06 single point with band energies (18 atoms, 50 k-points, bands at 5 k-points): 53 s on 16 vCPUs (Intel Xeon).", "HSE06 single point (18 atoms, 16 k-points): 16 s on 16 vCPUs (Intel Xeon).", "HSE06+SOC single point (18 atoms, 16 k-points): 1.9 min on 16 vCPUs (Intel Xeon).", "Together these used 49 vCPU-minutes."]}}